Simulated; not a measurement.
{"formula": "Ba2HoPaSb4", "space_group": "P2/m", "property": "effective masses", "method": {"name": "r²SCAN+rVV10 without spin–orbit coupling or phonons, as the bare bands' conductivity masses, averaged over each edge's carriers at 300 K", "program": "Our DFT code and BoltzTraP2 26.3.1", "known_error": "We have no test on f bands, whose masses depend strongly on the functional."}, "notes": ["A carrier's mass is the harmonic mean over directions.", "The distance to the next band is the least at one k-point, among the states within 0.1 eV of the edge.", "Real 4f levels, which are left out, can lie within the gap, and then take the place of a band edge.", "In reality an actinide's 5f bands are much changed by spin–orbit coupling and by correlation, which are left out, so the figures for any edge that is made of them are only a rough guide.", "Coordinates of k are in the reciprocal axes of the conventional cell.", "The remaining notes are on the crystal's structure and ground state.", "Few compounds of Pa have been made, so a missing competing phase is likelier than usual.", "Ho is calculated as trivalent, with its 4f electrons held in the core, so their moment and levels are left out. Its PAW file is pslibrary's, regenerated with an added f projector that was set by agreement with VASP.", "Spin–orbit coupling, which is left out, splits the 5f bands of protactinium, and may change the band gap markedly.", "Without spin–orbit coupling, a narrow gap in r²SCAN+rVV10 of a compound of Sb, Te, Hg or Tl can be too wide as well as too narrow."], "caution": "Some of these results are doubtful; see the notes after them.", "values": {"electron_mass_mₑ": 0.4, "electron_masses_by_direction_mₑ": {"at 3° from [101]": 0.29, "along b": 0.31, "at 6° from [10−1]": 1.3}, "electron_density_of_states_mass_mₑ": 0.51, "effective_density_of_conduction_states_at_300_K_per_cm3": 9.3e+18, "conduction_bottom_at": "Γ", "distance_to_the_next_conduction_band_eV": 0.03, "hole_mass_mₑ": 0.38, "hole_masses_by_direction_mₑ": {"at 9° from [101]": 0.2, "along b": 0.43, "at 6° from [10−1]": 1.9}, "hole_density_of_states_mass_mₑ": 0.52, "effective_density_of_valence_states_at_300_K_per_cm3": 9.4e+18, "valence_top_at": "zone-boundary point k = (0.5, 0, −0.5)", "distance_to_the_next_valence_band_eV": 0.03}, "structure": {"cell": {"a": 7.846, "b": 4.593, "c": 8.291, "beta": 108.63}, "sites": [["Ba", "1a", 0, 0, 0], ["Ba", "1e", 0.5, 0.5, 0], ["Ho", "1f", 0, 0.5, 0.5], ["Pa", "1g", 0.5, 0, 0.5], ["Sb", "2m", 0.2426, 0, 0.7092], ["Sb", "2n", 0.2683, 0.5, 0.2921]], "relaxed_in": "r²SCAN+rVV10", "starting_structure": "a calculated one from the Alexandria database"}, "ground_state": {"method": "r²SCAN+rVV10", "program": "our DFT code", "energy_above_hull_meV_per_atom": 8, "magnetic_order_without_4f_moments": "none"}, "notes_on_the_results": {"notes": ["HSE06 puts the valence top at Γ, so the holes' masses may differ from these.", "Spin–orbit coupling, which is left out, may take much of so narrow a gap or invert it, which would make these masses false.", "The remaining notes are on the crystal's structure and ground state.", "A further run in VASP shows that spin–orbit coupling may open, close or invert a gap in the ground state."]}, "run_times": {"this_property": ["Our DFT code, r²SCAN+rVV10 single point with band energies, 6 runs (8 atoms, 80 k-points): from 14 s (bands at 63 k-points) to 21 s (bands at 320 k-points) on 16 vCPUs, summing to 1.8 min.", "BoltzTraP2, band interpolation and Boltzmann transport (8 atoms, 8 bands, 632 irreducible k-points): 30 s on 4 vCPUs (AMD EPYC).", "Together these used 31 vCPU-minutes."]}}